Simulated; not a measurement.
{"formula": "InGa2N3", "space_group": "Cmc2_1", "property": "point defect", "of": {"defect": "interstitial N"}, "method": {"name": "r²SCAN supercell at one k-point, searched from several starting structures in PBEsol, relaxed in VASP, given its energies by single points in our DFT code, corrected for its size, and set against HSE06's band edges", "program": "VASP 6.6.1 for the supercells' structures, with our DFT code for their energies, our DFT code for the band edges and the permittivity, and pydefect 0.10.1 for the correction", "known_error": "This sort of defect wasn't checked systematically, but donors' levels deeper than 0.1 eV were 0.4 eV from measured ones on average, and anion vacancies' 0.6 eV; formation energies were 0.5 eV off for Schottky and Frenkel pairs, nearly all in halides, and a like calculation of neutral oxygen vacancies was 0.8 eV off. All those tests but the oxygen vacancies' had VASP's energies for the supercells, and not our DFT code's. The cells weren't relaxed again in our DFT code, which would usually change the energies only slightly. A capture's relaxation and emission peak are more sensitive to that."}, "notes": ["Charges from +3 to −3 were calculated, in a supercell of 72 atoms whose images lie 9.9 Å apart. There, at one mean-value k-point, away from Γ, VASP relaxed 24 defect structures with PBEsol, and then, with r²SCAN, the best at each charge that the defect held. A relaxation stops, often at its first step in the second functional, once it is predicted to gain under 4 meV more in the first or 8 meV in the second, and that gain is counted. One that runs out of steps may have up to 50 meV left. The size correction (after Kumagai and Oba) uses a static permittivity of 10.6 to 12.0 by axis.", "By these energies the crystal can't form from N₂ at 1000 K and 1 bar (−1.03 eV for N), so, of the growths that its competing phases allow, the one that needs the least of that gas is taken, whether or not it is the best. These energies put the crystal 12 meV per atom above its competing phases of other formulas, which is within the functional's error, so it is taken as level with them, which narrows the chemical potentials' range or fixes them. From its element at 0 K, whatever else that would form, it costs 0.20 eV less.", "The remaining notes are on the crystal's structure and ground state.", "The gap in r²SCAN is typically 20 to 30% too narrow, by our tests."], "caution": "Some of these results are doubtful; see the notes after them.", "structure": {"cell": {"a": 9.919, "b": 5.72, "c": 5.335}, "sites": [["In", "4a", 0, 0.1751, 0], ["Ga", "8b", 0.1705, 0.3366, 0.4968], ["N", "4a", 0, 0.1926, 0.5935], ["N", "8b", 0.1804, 0.3467, 0.1304]], "relaxed_in": "r²SCAN", "starting_structure": "a calculated one from the Materials Project"}, "values": {"host_band_gap_eV": 2.16, "stable_charges": [3, 2, 1, 0], "further_charges_may_be_stable": true, "transition_levels": [{"charges": "+3/+2", "above_valence_band_eV": 0.11, "below_conduction_band_eV": 2.05}, {"charges": "+2/+1", "above_valence_band_eV": 0.48, "below_conduction_band_eV": 1.68}, {"charges": "+1/0", "above_valence_band_eV": 1.73, "below_conduction_band_eV": 0.43}], "formation_energy_with_fermi_level_at_valence_band_top_eV": {"+3": 1.79, "+2": 1.9, "+1": 2.39, "0": 4.12, "-1": 6.64}, "formation_energy_with_fermi_level_in_mid_gap_eV": 3.47, "growth_for_these_energies": {"chemical_potentials_from_elements_at_0_K_eV": {"N": -0.2}, "in_equilibrium_with": ["the phases into which the crystal would decompose, in its place", "elemental In", "solid InN from the Materials Project"]}, "unpaired_electrons": {"+3": 0, "+2": 1, "+1": 2, "0": 1}, "capture_of_a_carrier": {"charge_before": 2, "captures": "electron", "zero_phonon_line_eV": 1.68, "relaxation_energy_eV": 0.69, "mean_phonon_energy_meV": 117, "huang_rhys_factor": null, "classical_barrier_to_nonradiative_capture_eV": 0.35, "emission_peak_if_radiative_eV": 0.99, "emission_width_at_300_K_eV": 0.67}}, "ground_state": {"method": "r²SCAN", "program": "our DFT code", "energy_above_hull_meV_per_atom": 12, "magnetic_order": "none"}, "notes_on_the_results": {"notes": ["Aligned by the mean electrostatic potential, HSE06's valence-band top lies 0.53 eV below r²SCAN's, and its conduction-band bottom 0.23 eV above r²SCAN's, whose gap is 1.40 eV with the supercell's settings. Unless it is said below, a deep level stays put while those edges move, so its depth changes by that edge's shift.", "The formation energies and levels are from single points in our DFT code with r²SCAN, at the same k-point, on the structures that VASP relaxed: the perfect cell's and the defect's at charges of +3, +2, +1, 0, −1, −2 and −3. The elements' energies are our DFT code's too, as the chemical potentials are. The structures, the spins, the orbitals that decide which states count and the relaxation that follows a capture are VASP's. So are r²SCAN's own gap and band edges above.", "No negative state was found to be stable in the gap (though the crossing (0/−1) lies only 0.36 eV inside the conduction band).", "At a charge of 0, with one unpaired electron and 53% of the atoms' spin on one N, it has 1 N at 1.36 Å. At a charge of +1, with two unpaired electrons and 73% of the atoms' spin on two N, it has 1 N at 1.30 Å. At a charge of +2, with one unpaired electron and 72% of the atoms' spin on two N, it has 1 N at 1.21 Å. At a charge of +3, it has 1 N at 1.15 Å.", "At a charge of +2 the defect can capture an electron from the conduction-band bottom, which frees 1.68 eV. The atoms then move, and give 0.69 eV to phonons, so the emission peaks at 0.99 eV. Of that relaxation, 0.14 eV is the correction for the cell's size, mostly for the ions' polarisation beyond it. The motion and its forces are only those within the cell. By the forces that set off that motion, the phonons' mean energy is 117 meV, and so the Huang–Rhys factor is 5.9. That makes the band 0.67 eV wide at half its height in the cold, and 0.67 eV at 300 K. The two states' parabolas cross 0.35 eV up, which is the classical barrier to capture without light. Any error in HSE06's gap passes into these energies. Stiff modes rule the phonons' mean energy, and far softer ones may rule the atoms' motion, so that Huang–Rhys factor can't be trusted. In our tests in GaN, this method's emission peaks were 0.15 to 0.9 eV too low.", "That near the valence-band top, and at so high a charge, (+3/+2) may not lie in the gap at all, given the error of the correction for the cell's size. The search stops at a charge of +3, though the defect has more electrons to lose. So a level may be missing, and the formation energy too high where the Fermi level is low.", "With the Fermi level at the valence-band top, the formation energy is 11.12 eV at a charge of −2 and 14.49 eV at −3. By these runs those charges are never stable, and in a larger cell the defect may not keep them.", "The size correction reaches 1.8 eV, so the energy at a charge of +3 is less sure. The level (+3/+2) lies inside r²SCAN's own valence band, and would leave the gap if it moved with that edge to HSE06's. The level (+2/+1) lies inside r²SCAN's own valence band, and would leave the gap if it moved with that edge to HSE06's. Each charge's spin was chosen at a k-point that splits degenerate levels, and in PBEsol unless another came close there, so a higher one may be the true one. Only its likeliest places were calculated, so a lower one may have been missed. Only the nearest neighbours are listed, so longer bonds may be left out."]}, "run_times": {"this_property": ["Our DFT code, r²SCAN single point, 9 runs: from 5 s (12 atoms, 72 k-points) to 65 s (73 atoms, 1 k-point, spin-polarised, charged cell) on 4 vCPUs (Intel Xeon), summing to 4.4 min.", "Our DFT code, HSE06 single point (12 atoms, 90 k-points): 46 s on 16 vCPUs (AMD EPYC).", "Our DFT code, r²SCAN single point with band energies (12 atoms, 150 k-points, bands at 4 k-points): 10 s on 4 vCPUs (AMD EPYC 9R45).", "Our DFT code, r²SCAN DFPT Γ-point phonons, permittivity and Born charges with their ground state (12 atoms, 144 k-points, 576-point k-mesh for the density and further k-points of its own for the field's response): 6.2 min on 4 vCPUs (AMD EPYC).", "pydefect, finite-size charge corrections, 32 runs: 2 to 4 s each on 4 vCPUs, summing to 90 s.", "Its runs, timed or not, include those on the perfect crystal, and any on an element, but not those behind its hull of competing phases."]}}